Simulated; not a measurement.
{"formula": "IrPtAg", "space_group": "P4/nmm", "property": "optical response and colour of a metal", "method": {"name": "r²SCAN", "program": "dft", "known_error": "In our tests on 21 metals, its reflectance near 633 nm missed the measured one by 4 percentage points in the median, but by 19 to 28 in copper, TiN and AuAl₂, and in an earlier test by 38 in VN."}, "notes": ["The spectrum is that of independent particles, without local fields or spin–orbit coupling. The free electrons' damping isn't calculated, but taken as 0.1 eV. The transitions between bands are smeared by 0.1 eV, and their lifetimes, which would smooth peaks and dips, are left out.", "A reflectance is a flat surface's at normal incidence, and the colour is that of its mirror reflection in daylight. They and ε are means over polarisations. The film is free-standing and has that mean ε, and the sunlight is AM1.5G. The sphere is far smaller than the wavelength, and a value for a range is a mean over photon energy.", "r²SCAN puts the filled d bands of Ag too high, so any transitions from them begin too low, in a true metal by some tenths of an eV.", "The lowest plasmon is taken as the first energy at which ε₁ rises through zero with an ε₂ under 2, or under 5 if that zero is sharp."], "structure": {"origin_choice": 2, "cell": {"a": 2.766, "c": 12.12}, "sites": [["Ir", "2c", 0.25, 0.25, 0.0743], ["Pt", "2c", 0.25, 0.25, 0.7653], ["Ag", "2c", 0.25, 0.25, 0.4105]], "relaxed_in": "r²SCAN", "starting_structure": "a calculated one from the Alexandria database"}, "values": {"unscreened_plasma_energy_of_free_electrons_eV": 5.96, "least_unscreened_plasma_energy_over_polarisations_eV": 4.78, "polarisation_of_plasmon_and_onset": "across c", "lowest_plasmon_eV": null, "interband_onset_eV": null, "reflectance_percent": {"450 nm": 70, "550 nm": 75, "633 nm": 77, "650 nm": 76}, "permittivity_at_633_nm": {"ε1": -25, "ε2": 31}, "interband_ε2": {"0.5 eV": 137, "0.75 eV": 91, "1 eV": 75, "1.25 eV": 62, "1.5 eV": 42, "2 eV": 28, "3 eV": 12, "5 eV": 5.0}, "plasmonic_quality_−ε1/ε2_at_633_nm": 0.8, "colour_CIELAB": {"L*": 89, "a*": 2, "b*": 4, "C*": 4}, "sunlight_absorbed_by_an_opaque_piece_percent": 25, "daylight_through_a_10_nm_film_percent": 16, "width_of_hyperbolic_range_eV": 0.0, "absorption_of_a_small_sphere_in_water_um2_per_um3": {"400 to 700 nm": 11, "700 to 1350 nm": 2.3}, "mean_interband_ε2_from_800_to_2500_nm": 77}, "ground_state": {"method": "r²SCAN", "program": "dft", "energy_above_hull_meV_per_atom": 57, "magnetic_order": "none"}, "notes_on_the_results": {"notes": ["The free electrons' plasma energy is 5.96 eV (6.5 across c and 4.8 along c). The plasmon is given for light polarised across c, where the crystal conducts best. That polarisation's ε₁ first rises through zero at 7.73 eV, but with an ε₂ of 3.3 that is too damped to count as a plasmon. With such a loss a zero counts only if its width is under a fifth of its energy, and this one's width is more than that energy. That polarisation has no plasmon up to 24 eV.", "Up to 8 eV, the mean ε₂ of the transitions between bands has a local peak of 140 at 0.5 eV. For light polarised across c, the ε₂ of the transitions between bands is already over 1 at 0.3 eV, the lowest energy that is looked at, so no onset is given.", "At 633 nm, depending on the polarisation, it reflects 77% across c and 75% along c, a contrast of 2 points.", "The absorption of a small sphere of it in water has no strong, clear peak between 0.5 and 5 eV, but rises to 106 μm² per μm³ by 5 eV. The sphere's plasmon needs ε₁ near −3.5 and a small ε₂.", "From 7.32 eV to 7.72 eV, ε₁ is negative for one polarisation and positive for another. But to count as hyperbolic it has to be larger in size than ε₂ in both, and no such range is 0.05 eV wide. Within that stretch it comes nearest at 7.49 eV, where ε is −0.37 + 3.2i across c and 0.31 + 2.8i along c."]}, "run_times": {"this_property": ["r²SCAN single point with independent-particle optics (6 atoms, 676 k-points, 338-point k-mesh for the optics, 106 bands, k·p interpolation between the k-points): 1.7 min on 4 vCPUs (AMD EPYC)."]}}